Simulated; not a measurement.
{"formula": "YPd2Ge2", "space_group": "I4/mmm", "property": "vacancy", "of": {"defect": "Y vacancy", "charge": 0}, "method": {"name": "r²SCAN supercell, relaxed in a fixed cell", "program": "dft", "known_error": "In 25 pure metals the vacancy's energy was 0.3 eV from the measured one on average and up to 1.1 eV off; no alloy or metallic compound was checked, and of magnetic compounds only two oxides, whose O vacancies were 0.3 and 0.9 eV too high."}, "notes": ["It is in a supercell of 50 atoms that repeats every 9.5 Å.", "In the compound the chemical potential of Y is at most its element's, and wherever it is lower, the vacancy costs less by as much."], "caution": "The crystal's structure or ground state is in some doubt; see the notes after the results.", "values": {"formation_energy_with_its_atom_put_in_its_element_eV": 4.2, "the_same_with_no_atom_moved_eV": 4.26, "element_as": "hcp Y (space group P6_3/mmc, ferromagnetic in r²SCAN, unlike the real metal; the moments lower that metal by about 40 meV per Y atom)", "change_of_net_moment_muB": 0.0}, "structure": {"cell": {"a": 4.233, "c": 10.152}, "sites": [["Y", "2a", 0, 0, 0], ["Pd", "4d", 0, 0.5, 0.25], ["Ge", "4e", 0, 0, 0.3806]], "relaxed_in": "r²SCAN", "starting_structure": "a calculated one from the Open Quantum Materials Database"}, "ground_state": {"method": "r²SCAN", "program": "dft", "energy_above_hull_meV_per_atom": 0, "magnetic_order": "none"}, "notes_on_the_results": {"notes": ["Relaxing moves the nearest atoms: 10 Ge by 0.03 Å inwards on average; 8 Pd by 0.04 Å outwards.", "A learned potential (PET-OMat) gave DFT its first guess, and found no other low minimum by pushing the atoms around this vacancy.", "The remaining notes are on the crystal's structure and ground state.", "Learned potentials relaxed some other structures of this formula and put them higher, and DFT didn't calculate them, so one may still be lower."]}, "run_times": {"this_property": ["The learned potential PET-OMat, relaxations of a supercell with a vacancy (49 atoms, 1 defect position): 25 s on 16 vCPUs (AMD EPYC).", "r²SCAN relaxation in a fixed cell, 2 runs (18 k-points, 4 steps): 26 s (50 atoms) and 32 s (49 atoms) on 16 vCPUs.", "r²SCAN single point, 5 runs: from 22 s (49 atoms, 18 k-points) to 2.5 min (49 atoms, 175 k-points) on 16 vCPUs (AMD EPYC), summing to 4.8 min.", "r²SCAN single point (5 atoms, 180 k-points): 13 s on 4 vCPUs (AMD EPYC).", "Together these used 99 vCPU-minutes.", "Its runs, timed or not, include those on the perfect crystal, but not any shared ones behind its element's energy."]}}